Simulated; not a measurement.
{"formula": "NaNpO4", "space_group": "Cmmm", "property": "refractive index and optical absorption", "method": {"name": "r²SCAN with spin–orbit coupling, by independent particles, with the shift that would give HSE06's gap without the coupling, and without excitons, local fields or phonons", "program": "dft", "known_error": "In our tests it missed 15 measured gaps of compounds of Tl, Pb or Bi by 0.4 eV on average, mostly too low, and eight refractive indices were 4% too high."}, "notes": ["Each transition is smeared by 0.1 eV, which limits how well an onset is placed.", "The remaining notes are on the crystal's structure and ground state.", "Where empty 5f levels set the gap, that in r²SCAN can be far narrower than a hybrid functional's, and we haven't tested it against measurement.", "With spin–orbit coupling a gap in r²SCAN is usually too narrow, so it needn't be nearer the real one than the gap without."], "caution": "Some of these results are doubtful; see the notes after them.", "structure": {"cell": {"a": 6.868, "b": 7.188, "c": 3.461}, "sites": [["Na", "2a", 0, 0, 0], ["Np", "2c", 0.5, 0, 0.5], ["O", "4h", 0.2353, 0, 0.5], ["O", "4i", 0, 0.3272, 0]], "relaxed_in": "r²SCAN", "starting_structure": "a calculated one from the Alexandria database"}, "values": {"refractive_index_at_long_wavelengths": 2.15, "electronic_permittivity": 4.62, "refractive_index_at_589_nm": 2.32, "refractive_index_at_589_nm_by_polarisation": {"along a": 2.13, "along b": 1.94, "along c": 2.8}, "birefringence_at_long_wavelengths": 0.625, "birefringence_at_589_nm": 0.859, "abbe_number": null, "onset_of_direct_absorption_at_1_per_μm_eV": 2.52, "onset_above_band_gap_eV": 0.07, "onset_of_direct_absorption_at_10_per_μm_eV": 2.97, "direct_absorption_at_589_nm_per_μm": 0, "efficiency_of_an_ideal_solar_cell_0.5_μm_thick_by_direct_absorption_percent": 11.9}, "ground_state": {"method": "r²SCAN", "program": "dft", "energy_above_hull_meV_per_atom": 68, "magnetic_order": "none"}, "notes_on_the_results": {"notes": ["Every transition is moved up by 1.51 eV, which without the coupling would make the least direct gap 2.79 eV, as in HSE06. The coupling narrows r²SCAN's least direct gap by 0.31 eV, to 0.97 eV, which the shift makes 2.47 eV. It narrows r²SCAN's band gap by 0.34 eV, and the same change turns the 2.79 eV in HSE06 into 2.45 eV.", "Some polarisation reaches 1 per μm at 2.49 eV, and at 2.80 eV all of them do, a spread of 0.31 eV. By axis, it is first reached at 2.80 eV along a, 2.58 eV along b and 2.49 eV along c.", "Up to 9 eV, the mean ε₂, smoothed by 0.1 eV, has 5 peaks, of which the lowest in energy and the most prominent are 3.8 at 3.1 eV, 3.2 at 3.7 eV, 4.2 at 5.5 eV and 3.6 at 7.0 eV.", "The mean index rises by 0.2593 from 656 to 486 nm, for an Abbe number of 5.1, which doesn't count, since the crystal absorbs at or near those wavelengths.", "Sunlight (AM1.5G) offers 6.8 mA/cm² above the band gap of 2.45 eV, of which a film 500 nm thick on a mirror, with no reflection at its front, absorbs 6.0. With only the radiative loss of a perfect absorber with that gap, a film's efficiency would be 11.9%. That is as uncertain as the absorption near the edge.", "Without the coupling, by the same functional and shift, absorption would reach 1 per μm at 2.88 eV, which is 0.09 eV above its band gap of 2.79 eV; the spread between polarisations would be 0.79 eV; the index at 589 nm would be 2.30; the Abbe number would be 8.2; a film's efficiency would be 6.1%.", "With an empty 5f shell, the real absorption can begin far under HSE06's gap. UO₃'s begins about 1 eV under it (Wei et al., Chem. Sci. 16, 6744, 2025), and uranyl salts absorb from 2.5 eV (Skrodzki et al., Sci. Rep. 8, 11629, 2018), though our HSE06 gives UO₂F₂ a gap of 5.0 eV. The shift exceeds the unshifted direct gap with the coupling, so the strength of the absorption near the edge is uncertain. r²SCAN misplaces the f levels of Np, so the transitions from or to them are unreliable."]}, "run_times": {"this_property": ["r²SCAN single point (6 atoms, 120 k-points): 7 s on 4 vCPUs (AMD EPYC).", "HSE06 single point with band energies (6 atoms, 216 k-points, bands at 2 k-points): 22 s on 16 vCPUs (AMD EPYC).", "r²SCAN+SOC single point with band energies (6 atoms, 120 k-points, with a search for the band edges over many further k-points): 17 s on 16 vCPUs (AMD EPYC).", "r²SCAN+SOC single point with independent-particle optics (6 atoms, 432 k-points, 27,648-point k-mesh for the optics, 62 empty bands): 13 min on 32 vCPUs (AMD EPYC).", "r²SCAN single point with independent-particle optics (6 atoms, 432 k-points, 27,648-point k-mesh for the optics, 31 empty bands): 2.5 min on 16 vCPUs (AMD EPYC).", "r²SCAN single point with independent-particle optics (6 atoms, 200 k-points, 31 empty bands, k·p interpolation between the k-points): 2.0 min on 4 vCPUs (Intel Xeon).", "Together these used 7.8 vCPU-hours."]}}